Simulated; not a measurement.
{"formula": "La2Rh4PdSn3", "space_group": "P-4m2", "property": "electric field gradients and quadrupole couplings", "method": {"name": "r²SCAN", "program": "our DFT code", "known_error": "In our tests on 74 crystals, 83 quadrupole couplings of various elements lay typically 10% from the measured ones, and within 25% four times in five, though small ones can be far off."}, "notes": ["The gradients are for atoms at rest. Vzz is the tensor's principal value of largest size. A coupling is the size of eQVzz/h, for the isotope's tabulated quadrupole moment Q (Stone, IAEA, INDC(NDS)-0833, 2021). A site's number counts its element's sites in the structure's order.", "Spin–orbit coupling is left out, which can move the gradients at and beside Sn. In our tests it moved some heavy elements' by next to nothing, and Bi's in Bi₂Se₃ by over half.", "The gradient at Pd is what is left of large parts that cancel. In our repeats of gradients over 0.3 × 10²¹ V/m² that passed our other checks, our DFT code's and VASP's sizes differed by over a quarter at 3 of 36 sites of Pd and 12 of 55 of Pt."], "caution": "Some of these results are doubtful; see the notes after them.", "values": {"sites": {"La": {"Vzz_1e21_V_per_m2": -5.38, "asymmetry": 0.99, "isotope": "139La", "quadrupole_coupling_size_MHz": 26.8, "highest_NQR_line_MHz": 5.14}, "Rh1": {"Vzz_1e21_V_per_m2": 4.99, "asymmetry": 0.0}, "Rh2": {"Vzz_1e21_V_per_m2": 4.8, "asymmetry": 0.0}, "Rh3": {"Vzz_1e21_V_per_m2": -11.2, "asymmetry": 0.37}, "Pd": {"Vzz_1e21_V_per_m2": -3.1, "asymmetry": 0.0, "isotope": "105Pd", "quadrupole_coupling_size_MHz": 49.5, "highest_NQR_line_MHz": 14.9}, "Sn1": {"Vzz_1e21_V_per_m2": -14.2, "asymmetry": 0.0}, "Sn2": {"Vzz_1e21_V_per_m2": -9.66, "asymmetry": 0.01}}}, "structure": {"cell": {"a": 4.132, "c": 12.311}, "sites": [["La", "2g", 0, 0.5, 0.2797], ["Rh", "1a", 0, 0, 0], ["Rh", "1b", 0.5, 0.5, 0], ["Rh", "2g", 0, 0.5, 0.6598], ["Pd", "1c", 0.5, 0.5, 0.5], ["Sn", "1d", 0, 0, 0.5], ["Sn", "2g", 0, 0.5, 0.8734]], "relaxed_in": "r²SCAN", "starting_structure": "a calculated one from the Alexandria database"}, "ground_state": {"method": "r²SCAN", "program": "our DFT code", "energy_above_hull_meV_per_atom": 66, "magnetic_order": "none"}, "notes_on_the_results": {"notes": ["At Rh1, Rh2, Rh3, Pd, Sn1 and Sn2, a coarser mesh of k-points may change the gradient by up to a quarter, or by 0.04 × 10²¹ V/m² where it is small.", "Where the asymmetry is near 1, Vzz's sign and axis say little."]}, "run_times": {"this_property": ["Our DFT code, r²SCAN single point with electric field gradients, 2 runs (10 atoms): 15 s (968 k-points) and 51 s (1,960 k-points) on 16 vCPUs."]}}